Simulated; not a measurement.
{"formula": "BaSr3Zr4O12", "space_group": "Pm", "property": "piezoelectric response", "method": {"name": "r²SCAN, from the Berry phases and stresses of strained cells, the Born charges and the vibrations at Γ, at 0 K", "program": "dft", "known_error": "In our tests of r²SCAN on three crystals like wurtzite, d₃₃ was 2 to 20% from the measured one, and a soft crystal's coefficients, or those whose electrons' and atoms' parts largely cancel, can be much further off."}, "notes": ["The coefficients are the independent ones of one domain, in Voigt's notation, with x along a and y in the plane of a and b. e is for a held strain, and d for a free crystal. Both change sign in the inverted crystal.", "The remaining notes are on the crystal's structure and ground state.", "The gap in r²SCAN is typically 20 to 30% too narrow, by our tests."], "values": {"largest_longitudinal_e_C_per_m2": 0.37, "largest_longitudinal_d_pC_per_N": 2.0, "largest_shear_d_pC_per_N": 3.9, "size_of_hydrostatic_d_pC_per_N": 0.4, "largest_longitudinal_g_mV_m_per_N": 5.8, "largest_thickness_coupling_k2_percent": 0.1, "largest_shear_thickness_coupling_k2_percent": 0.3, "largest_clamped_film_e31f_C_per_m2": 0.43, "largest_harvesting_figure_GPa": 0.48, "e_C_per_m2": {"e11": -0.29, "e12": 0.15, "e13": -0.06, "e15": -0.06, "e24": 0.04, "e26": -0.01, "e31": -0.29, "e32": -0.01, "e33": 0.32, "e35": -0.04}, "d_pC_per_N": {"d11": -1.5, "d12": 1.1, "d13": 0.0, "d15": -0.6, "d24": 0.4, "d26": -0.1, "d31": -1.9, "d32": 0.0, "d33": 1.9, "d35": -0.4}, "elastic_constants_GPa": {"C11": 271, "C12": 105, "C13": 107, "C22": 278, "C23": 90.3, "C33": 272, "C44": 89.7, "C55": 85.4, "C66": 86.3, "C15": -0.5, "C25": -4.0, "C35": -5.0, "C46": 0.2}}, "structure": {"cell": {"a": 5.845, "b": 8.259, "c": 5.862, "beta": 90.18}, "sites": [["Ba", "1a", 0.0002, 0, 0.0014], ["Sr", "1a", 0.4896, 0, 0.4873], ["Sr", "1b", 0.4981, 0.5, 0.5337], ["Sr", "1b", 0.9905, 0.5, 0.0411], ["Zr", "2c", 0.4952, 0.2531, 0.0117], ["Zr", "2c", 0.9963, 0.2524, 0.5154], ["O", "1a", 0.5437, 0, 0.0366], ["O", "1a", 0.9279, 0, 0.5099], ["O", "1b", 0.064, 0.5, 0.5087], ["O", "1b", 0.4231, 0.5, 0.9853], ["O", "2c", 0.2226, 0.2294, 0.2386], ["O", "2c", 0.2803, 0.2126, 0.7285], ["O", "2c", 0.7212, 0.2909, 0.2878], ["O", "2c", 0.7764, 0.2862, 0.7926]], "relaxed_in": "r²SCAN", "starting_structure": "a calculated one from the Materials Project"}, "ground_state": {"method": "r²SCAN", "program": "dft", "energy_above_hull_meV_per_atom": 9, "magnetic_order": "none"}, "notes_on_the_results": {"notes": ["The longitudinal e is largest in size along (x, y, z) = (0.95, 0.00, 0.32), at −0.37 C/m². Of that, −0.05 comes from the electrons with the atoms held, and −0.32 from the atoms' shifts, to which the vibration at 81 cm⁻¹ (64% O and 34% Sr, by kinetic energy) gives −0.30.", "A plate's most nearly longitudinal thickness vibration has a coupling k² of up to 0.1%, with the plate's normal along (x, y, z) = (0.96, 0.00, 0.30). Along it, the static permittivity with the cell held is 38.2, and the stiffness against stretching is 271 GPa. A shear thickness vibration's k² is up to 0.3%, with the normal along (x, y, z) = (0.59, 0.00, 0.80). Its motion is along (x, y, z) = (0.80, 0.00, −0.60), with an e of 0.32 C/m² in size and a stiffness at zero field of 83.9 GPa. The static permittivity along that normal is 42.9.", "In a film that its substrate holds in the plane, the transverse coefficient e₃₁,f, which is the charge on its faces for a stretch in the plane, is up to 0.43 C/m² in size, with the film's normal along (x, y, z) = (0.07, 0.00, 1.00). With that normal, e₃₁,f is −0.43 C/m² for a stretch along (x, y, z) = (1.00, 0.00, −0.07), against −0.10 for one across that. Of the −0.43, −0.03 comes from the electrons with the atoms held, and −0.40 from the atoms' shifts, to which the vibration at 79 cm⁻¹ (56% Sr and 34% O, by kinetic energy) gives −0.64. The harvesting figure e₃₁,f²/ε is up to 0.48 GPa, with the normal along (x, y, z) = (0.06, 0.00, 1.00), where the film's relative permittivity is 42.5.", "In size, the largest longitudinal d is 2.0 pC/N, along (x, y, z) = (0.95, 0.00, 0.32). The largest voltage coefficient g of a plate with electrodes on its faces, which is d over the free crystal's permittivity, both along its normal, is 5.8 mV m/N, along (x, y, z) = (0.96, 0.00, 0.28). The largest shear coefficient of any cut is 3.9 pC/N in size, with the field along (x, y, z) = (0.60, 0.00, 0.80), and the shear in a plane that contains the field. The hydrostatic coefficient, which is the polarisation that an equal pressure on all sides gives, is 0.4 pC/N in size."]}, "run_times": {"this_property": ["r²SCAN DFPT Γ-point phonons, permittivity and Born charges with their ground state (20 atoms, 36 k-points, further k-points of its own for the field's response): 72 s on 16 vCPUs (AMD EPYC).", "r²SCAN single point with Berry-phase polarisation, 6 runs (20 atoms, 75 k-points): 62 s to 1.9 min each on 4 vCPUs, summing to 8.1 min.", "r²SCAN single point with Berry-phase polarisation, 3 runs (20 atoms, 75 k-points): 32 to 34 s each on 16 vCPUs (AMD EPYC), summing to 99 s.", "Together these used 78 vCPU-minutes."]}}